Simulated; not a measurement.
{"formula": "CaCO3", "space_group": "R-3c", "property": "the electronic and static permittivities, Born charges and optical vibrations at Γ", "method": {"name": "the dielectric response, starting from the crystal as relaxed in HSE06", "program": "our DFT code", "run_in": "HSE06", "as_run": ["Our DFT code calculated the response to a field and the vibrations at Γ by perturbation theory in HSE06, for the relaxed crystal."], "by_quantity": ["birefringence: HSE06, of the electrons alone, at long wavelengths; in size", "refractive index: HSE06, of the electrons alone, at long wavelengths"], "in_general": "Perturbation theory gives the electronic permittivity and, except in most magnets, the Born charges. Where it can't take the ground state's functional, another stands in. Harmonic vibrations give the ions' part. Against measurements, r²SCAN's electronic permittivity was typically 5% off (HSE06's 2%), at worst 31% high or 66% low, and the top frequency 3%. Across 120 crystals, r²SCAN's static permittivity was typically 4% off below 20, and 21% above. Our DFT code gives the electrons' response and force constants. A repeat uses VASP. Our own scripts take slopes where runs give only forces or Berry phases, impose symmetry and sum rules, find the modes, and apply Gonze and Lee's formulas."}, "notes": ["Our DFT code calculated the response to a field and the vibrations at Γ by perturbation theory in HSE06, for the relaxed crystal."], "structure": {"cell": {"a": 5.003, "c": 17.159}, "sites": [["Ca", "6b", 0, 0, 0], ["C", "6a", 0, 0, 0.25], ["O", "18e", 0.2559, 0, 0.25]], "relaxed_in": "HSE06", "starting_structure": "a measured one from the Crystallography Open Database"}, "values": {"electronic_permittivity": 2.52, "static_permittivity": 7.8, "refractive_index": 1.587, "birefringence": 0.159, "lowest_optical_vibration_at_Γ_in_cm⁻¹": 114, "highest_vibration_at_Γ_without_the_longitudinal_shift_in_cm⁻¹": 1485, "highest_vibration_at_Γ_with_the_longitudinal_shift_in_cm⁻¹": 1604}, "notes_on_the_results": {"notes": ["Electronic permittivity ε∞, with the ions held: 2.69 in the plane of a and b and 2.19 along c, with a mean of 2.52. Well below the gap and above the vibrations, the mean gives a refractive index of 1.587, and the birefringence is 0.159, with the lower index for a field along c.", "Born charges in e, as means over directions: Ca +2.44, C +2.28 (principal values +0.36, +3.24 and +3.24), O −1.57 (principal values −2.58, −1.32 and −0.81).", "Static permittivity, with the ions free and the cell held: 8.23 in the plane of a and b and 6.94 along c, with a mean of 7.80. Of the 5.28 that the ions add to the mean, 1.41 comes from the vibration at 282 cm⁻¹ (kinetic energy 52% O and 43% Ca), 1.28 from that at 118 cm⁻¹ (72% O and 27% Ca) and 0.97 from that at 114 cm⁻¹ (78% O and 20% Ca). The polar vibrations' mean frequency, weighted by what each adds and taken over inverse squares, is 160 cm⁻¹.", "Optical vibrations at Γ, without the longitudinal shift, run from 114 to 1485 cm⁻¹, and number 27. The lowest one's kinetic energy is 78% O and 20% Ca, and the highest one's 74% C and 26% O. With the field that a long polar wave brings, the highest frequency in any direction is 1604 cm⁻¹."]}, "run_times": {"this_calculation": ["Our DFT code, HSE06 DFPT Γ-point phonons with their ground state (10 atoms, 108 k-points): 5.7 min on 16 vCPUs (AMD EPYC).", "Our DFT code, HSE06 single point (10 atoms, 25 k-points): 8 s on 16 vCPUs (AMD EPYC).", "Our DFT code, HSE06 DFPT permittivity and Born charges with their ground state (10 atoms, 25 k-points, 72-point k-mesh for the field's response in a reduced basis, 3×3×3 k-mesh for the exact exchange in that response): 6.3 min on 32 vCPUs (AMD EPYC).", "Together these used 4.9 vCPU-hours."]}}